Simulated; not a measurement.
{"formula": "Tl3S5", "space_group": "P-1", "property": "orbital make-up of the electronic states", "method": {"name": "r²SCAN+rVV10, with Löwdin's projections of the states", "program": "our DFT code", "known_error": "In our tests on 61 crystals, our DFT code and VASP agreed within 0.05 eV on a centre and 1 point on a share nine times in ten, but another choice of orbitals often changes a share by 10 to 60% of itself, and typically moves a centre by 0.1 eV, or by 0.3 for an early metal's d and 0.7 for a metal's p."}, "notes": ["Our DFT code projects the states on free atoms' orbitals, made orthogonal by Löwdin's method, and our own script averages over energy, so counts and shares are approximate.", "A shell's centre is the mean energy of the middle 80% of its filled states, over all its element's atoms, and its marks are the means around their 10% and 90% points. Its count includes its share of the bonds, so a formally empty shell has one too.", "Energies are from the valence-band top, and states are counted down to −17 eV. A shell may have gaps between its marks, so its centre is a mean and needn't be a level. Weight in a distant band can pull a mark far out, and the centre too.", "The shares of the highest filled and the lowest empty state are means over any states that are degenerate with them. Those within 0.3 eV can differ, since a flatter band nearby can outweigh that state.", "The rest of the states lies in shells that aren't named, such as most elements' outer s, or in no orbital, as between the atoms.", "These states are calculated without spin–orbit coupling, which would split Tl 6p.", "The remaining notes are on the crystal's structure and ground state.", "Without spin–orbit coupling, a narrow gap in r²SCAN+rVV10 of a compound of Sb, Te, Hg or Tl can be too wide as well as too narrow."], "structure": {"cell": {"a": 6.206, "b": 7.258, "c": 10.091, "alpha": 84.3, "beta": 80.07, "gamma": 70.59}, "sites": [["Tl", "2i", 0.0505, 0.2334, 0.4329], ["Tl", "2i", 0.2492, 0.7143, 0.9159], ["Tl", "2i", 0.3065, 0.1956, 0.7446], ["S", "2i", 0.1718, 0.4269, 0.1624], ["S", "2i", 0.2021, 0.9459, 0.1987], ["S", "2i", 0.2962, 0.1605, 0.0715], ["S", "2i", 0.4391, 0.8312, 0.5649], ["S", "2i", 0.4667, 0.4673, 0.4049]], "relaxed_in": "r²SCAN+rVV10", "starting_structure": "a calculated one from the Alexandria database"}, "values": {"filled_shells": {"Tl 6s": {"electrons_per_atom": 1.9, "centre_eV": -5.05, "lower_mark_eV": -7.1, "upper_mark_eV": -1.9}, "Tl 6p": {"electrons_per_atom": 0.9, "centre_eV": null, "lower_mark_eV": null, "upper_mark_eV": -1.2}, "S 3p": {"electrons_per_atom": 4.2, "centre_eV": -3.82, "lower_mark_eV": -8.3, "upper_mark_eV": -1.0}}, "shares_within_0.3_eV_of_the_valence_band_top_percent": {"S 3p": 76, "Tl 6s": 12, "Tl 6p": 8, "the rest": 3}, "shares_within_0.3_eV_of_the_conduction_band_bottom_percent": {"Tl 6p": 44, "S 3p": 37, "Tl 6s": 2, "the rest": 17}, "shares_of_the_highest_filled_state_percent": {"S 3p": 75, "Tl 6s": 14, "Tl 6p": 8, "the rest": 3}, "shares_of_the_lowest_empty_state_percent": {"Tl 6p": 56, "S 3p": 24, "Tl 6s": 1, "the rest": 19}}, "ground_state": {"method": "r²SCAN+rVV10", "program": "our DFT code", "energy_above_hull_meV_per_atom": 44, "magnetic_order": "none"}, "notes_on_the_results": {"notes": ["Part of Tl 6p lies far down, among the s bands, which pull its lower mark down to −13.6 eV, and can pull its centre too, which comes out at −4.73 eV, so neither is given as a value."]}, "run_times": {"this_property": ["Our DFT code, r²SCAN+rVV10 single point with density of states (16 atoms, 75 k-points, 480-point k-mesh for the density of states): 35 s on 16 vCPUs (AMD EPYC)."]}}